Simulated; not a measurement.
{"formula": "CeTh3O8", "space_group": "Pm-3m", "property": "band gap", "method": {"name": "HSE06, without phonons or spin–orbit coupling, but for the values that name the coupling", "program": "our DFT code", "known_error": "In our three tests on gaps that end in an empty f level, HSE06 without spin–orbit coupling lay 0 to 1.1 eV above the measured optical gap."}, "notes": ["The change that spin–orbit coupling makes to the gap is from HSE06 made self-consistent with it."], "values": {"band_gap_eV": 3.46, "gap_type": "indirect", "valence_top_at": "M", "conduction_bottom_at": "X", "least_direct_gap_eV": 3.53, "least_direct_gap_at": "M", "band_gap_with_spin_orbit_eV": 3.33, "gap_type_with_spin_orbit": "indirect, but nearly direct", "least_direct_gap_with_spin_orbit_eV": 3.35}, "structure": {"cell": {"a": 5.563}, "sites": [["Ce", "1a", 0, 0, 0], ["Th", "3c", 0, 0.5, 0.5], ["O", "8g", 0.2479, 0.2479, 0.2479]], "relaxed_in": "r²SCAN", "starting_structure": "a calculated one from the Alexandria database"}, "ground_state": {"method": "r²SCAN", "program": "our DFT code", "energy_above_hull_meV_per_atom": 7, "band_gap_eV": 2.13, "band_gap_with_spin_orbit_eV": 2.01, "magnetic_order": "none"}, "repeats": [{"of": "relaxation and ground state", "report": ["VASP relaxed CeTh₃O₈ again in r²SCAN, from our DFT code's structure but with its own starting spins, with VASP's own PAW files and energies of the elements. Our DFT code's values are in brackets.", "It has space group Pm-3m, with a = 5.565 Å (5.563 Å).", "Formation energy: −4.074 eV per atom (−4.068).", "Volume: 14.36 Å³ per atom (14.35).", "Gap in HSE06: 3.40 eV (3.46).", "Gap in r²SCAN: 2.09 eV (2.13).", "For the gap, VASP ran HSE06 on a coarse k-mesh. Its gap is corrected by the change in our DFT code's from that mesh to the ground state's, which is under 0.01 eV."], "run_times": {"this_calculation": ["The learned potential PET-OMat, finite-difference Hessian to precondition DFT's relaxation (12 atoms): 13 s on 4 vCPUs (Intel Xeon).", "Our DFT code, HSE06 single point with band energies (12 atoms, 3×3×3 k-mesh, bands at 2 k-points): 26 s on 16 vCPUs (Intel Xeon)."]}}], "run_times": {"this_property": ["Our DFT code, HSE06 single point with band energies, 2 runs (12 atoms): 27 s (3×3×3 k-mesh, bands at 3 k-points) and 53 s (54 k-points, bands at 2 k-points) on 16 vCPUs (Intel Xeon).", "Our DFT code, HSE06+SOC single point with band energies (12 atoms, 3×3×3 k-mesh, bands at 3 k-points): 2.7 min on 16 vCPUs (Intel Xeon).", "Together these used 64 vCPU-minutes."]}}